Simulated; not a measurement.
{"formula": "Cs2LiFe(CN)6", "space_group": "Fm-3m", "property": "electric field gradients and quadrupole couplings", "method": {"name": "r²SCAN", "program": "dft", "known_error": "In our tests on 74 crystals, none a known magnet or with a U, 83 quadrupole couplings lay typically 10% from the measured ones, but small ones can be far off, and in four salts with nearly degenerate d orbitals Fe's Mössbauer splittings were mostly 1.6 to 3 times too large."}, "notes": ["The gradients are for atoms at rest. Vzz is the tensor's principal value of largest size. A coupling is the size of eQVzz/h, for the isotope's tabulated quadrupole moment Q (Stone, IAEA, INDC(NDS)-0833, 2021).", "The gradients are those of the magnetic state, whose order, uneven filling of the orbitals or slight distortion can give a site a gradient or an asymmetry that the structure's symmetry forbids. Where it makes a site's atoms differ, the largest is given. An NQR line leaves out the hyperfine field of that order, which would split it.", "The remaining notes are on the crystal's structure and ground state.", "r²SCAN can choose the wrong magnetic order, or give one to a crystal that really has none."], "caution": "The crystal's structure or ground state is in some doubt; see the notes after the results.", "values": {"sites": {"Cs": {"Vzz_1e21_V_per_m2": -0.41, "asymmetry": 0.0, "isotope": "133Cs", "quadrupole_coupling_size_MHz": 0.034, "highest_NQR_line_MHz": 0.007}, "Li": {"Vzz_1e21_V_per_m2": 0.0}, "Fe": {"Vzz_1e21_V_per_m2": 12.0, "asymmetry": 0.0}, "C": {"Vzz_1e21_V_per_m2": -5.62, "asymmetry": 0.0}, "N": {"Vzz_1e21_V_per_m2": -8.14, "asymmetry": 0.16, "Vzz_axis": "along ⟨100⟩ (towards a neighbouring C)", "isotope": "14N", "quadrupole_coupling_size_MHz": 4.03, "highest_NQR_line_MHz": 3.18}}}, "structure": {"cell": {"a": 10.53}, "sites": [["Cs", "8c", 0.25, 0.25, 0.25], ["Li", "4a", 0, 0, 0], ["Fe", "4b", 0.5, 0.5, 0.5], ["C", "24e", 0.3189, 0, 0], ["N", "24e", 0.2084, 0, 0]], "relaxed_in": "r²SCAN", "starting_structure": "a measured one from the Crystallography Open Database"}, "ground_state": {"method": "r²SCAN", "program": "dft", "energy_above_hull_meV_per_atom": 117, "magnetic_order": "ferromagnetic", "kind_of_order_is_decided_in_this_method": false}, "notes_on_the_results": {"notes": ["By Löwdin's projections, N's p orbital along the axis of Vzz holds 1.48 electrons, and the two across it 1.15 each on average. These counts move charge from anions to cations, so they compare only between sites with like neighbours, and to about 0.03 electron. In our tests such counts followed large changes of a gradient, but not always those of about 10%.", "The remaining notes are on the crystal's structure and ground state.", "Learned potentials relaxed some other structures of this formula and put them higher, and DFT didn't calculate them, so one may still be lower.", "The magnetic order is undecided, since the lowest states are too close to rank with confidence.", "The gap depends on the order: in r²SCAN and on the same k-points, another state, with opposed spins and no net moment, has a gap that is 0.13 eV wider.", "A distortion to a lower symmetry strains the crystal by up to 1.3% and shifts atoms by up to 0.03 Å, which is averaged out in the structure that is given.", "Without a U, the gap in r²SCAN of a compound with moments on an open d shell can be several times too narrow."]}, "run_times": {"this_property": ["r²SCAN single point with electric field gradients (32 atoms, 64 k-points, spin-polarised): 22 s on 16 vCPUs (AMD EPYC).", "r²SCAN single point (32 atoms, 64 k-points, spin-polarised): 29 s on 16 vCPUs (AMD EPYC).", "Together these used 14 vCPU-minutes."]}}